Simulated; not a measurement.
{"formula": "CaCu2SnS4", "space_group": "I-42m", "property": "dielectric response", "method": {"name": "r²SCAN perturbation theory, at 0 K", "program": "dft", "known_error": "In our tests against measurements, in r²SCAN, electronic permittivities over 5, in transition metals' compounds, were typically 16% too high (12 crystals), and static ones under 20 in those compounds were 13% off (10, mostly measured at room temperature)."}, "notes": ["In our tests on crystals that have gaps under 1.5 eV and no Pb or Bi, the electronic permittivity was up to 40% off.", "Our six compounds of Cu had electronic permittivities 15 to 38% too high.", "The indices and the reflectance, at normal incidence, hold well below the gap and above the vibrations, and the polarisability is by Clausius and Mossotti's relation. A single permittivity is a mean over directions, and the single index and the reflectance follow from the mean electronic permittivity. The principal indices are listed lowest first, and the birefringence is their spread.", "Tensors have x along a and y in the plane of a and b, and a Born tensor is that of the atom at its site's listed position, with a row for each direction of the field.", "The listed frequencies are harmonic, at Γ and transverse, with each degenerate set given once. Stability away from Γ wasn't calculated.", "The static permittivity is for a cell that keeps its shape, so it leaves out any part from a piezoelectric strain.", "The values leave out spin–orbit coupling.", "The remaining notes are on the crystal's structure and ground state.", "r²SCAN puts Cu's and Ag's filled d levels too high, so such a compound's gap is typically 0.6 to 1.1 eV too narrow, and can close."], "caution": "Some of these results are doubtful; see the notes after them.", "values": {"static_permittivity": 9.82, "electronic_permittivity": 7.09, "ionic_permittivity": 2.74, "refractive_index": 2.66, "principal_refractive_indices": [2.639, 2.639, 2.707], "birefringence": 0.068, "reflectance_below_the_gap": 0.206, "electronic_polarisability_Å3_per_formula_unit": 28.4, "static_permittivity_tensor": [[9.8, 0, 0], [0, 9.8, 0], [0, 0, 9.88]], "electronic_permittivity_tensor": [[6.97, 0, 0], [0, 6.97, 0], [0, 0, 7.33]], "born_charges_e": [{"site": "Ca", "mean": 2.39, "tensor": [[2.53, 0, 0], [0, 2.53, 0], [0, 0, 2.11]]}, {"site": "Cu", "mean": 0.79, "tensor": [[0.91, -0.23, 0], [0.23, 0.91, 0], [0, 0, 0.55]]}, {"site": "Sn", "mean": 3.09, "tensor": [[2.73, 0, 0], [0, 2.73, 0], [0, 0, 3.8]]}, {"site": "S", "mean": -1.76, "tensor": [[-1.77, -0.44, -0.05], [-0.44, -1.77, -0.05], [0.33, 0.33, -1.75]]}], "infrared_active_frequencies_cm-1": [64, 90, 90, 121, 154, 220, 264, 268, 348, 356], "permittivity_that_each_adds": [0.09, 0.03, 0.01, 0.05, 0.0, 1.0, 0.67, 0.43, 0.36, 0.09], "other_optical_frequencies_cm-1": [64, 243, 247, 255, 328], "highest_polar_longitudinal_frequency_cm-1": 365}, "structure": {"cell": {"a": 5.885, "c": 10.251}, "sites": [["Ca", "2a", 0, 0, 0], ["Cu", "4d", 0, 0.5, 0.25], ["Sn", "2b", 0, 0, 0.5], ["S", "8i", 0.2279, 0.2279, 0.3539]], "relaxed_in": "r²SCAN", "starting_structure": "a calculated one from the Alexandria database"}, "ground_state": {"method": "r²SCAN", "program": "dft", "energy_above_hull_meV_per_atom": 93, "magnetic_order": "none"}, "notes_on_the_results": {"notes": ["The k-mesh may be coarse for the vibrations. It wasn't refined further, since a small error in their forces would change the static permittivity by under 4%.", "The least direct gap is only 0.98 eV in r²SCAN, whose gaps are usually too narrow, so the electronic permittivity and the figures that grow with it may be too large. In our tests r²SCAN's ε∞ was 7% above measurement in GaAs, but 29% in Cu₂O, whose band edge has d states.", "Of the 2.74 that the ions add to the mean permittivity, 1.00 comes from the vibration at 220 cm⁻¹ (kinetic energy 75% S and 21% Cu), 0.67 from that at 264 cm⁻¹ (57% S, 27% Ca and 15% Sn) and 0.43 from that at 268 cm⁻¹ (56% S and 42% Ca). The polar vibrations' mean frequency, weighted by what each adds and taken over inverse squares, is 235 cm⁻¹. That leaves out those under 90 cm⁻¹, which together add only 0.09.", "The lowest optical vibration's kinetic energy is 44% Cu, 25% S, 21% Ca and 11% Sn, and the highest one's 82% S and 14% Sn."]}, "run_times": {"this_property": ["r²SCAN DFPT Γ-point phonons, permittivity and Born charges with their ground state (8 atoms, 147 k-points, 7×7×7 k-mesh for the density and further k-points of its own for the field's response): 79 s on 16 vCPUs (Intel Xeon)."]}}